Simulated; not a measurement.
{"formula": "LiBiF4", "space_group": "I4_1/a", "property": "band gap", "method": {"name": "HSE06, without phonons or spin–orbit coupling, but for the values that name the coupling", "program": "dft", "known_error": "In our tests on 56 compounds of Tl, Pb or Bi, HSE06 without spin–orbit coupling missed the measured gap by 0.5 eV on average, and was usually too wide."}, "notes": ["HSE06's band edges were sought on its k-mesh, at points where the ground state's bands lie at or near their edges, and where its own levels pointed to a narrower gap. So a place that symmetry doesn't fix is usually taken from those bands, and is only rough.", "The change that spin–orbit coupling makes to the gap is from HSE06 made self-consistent with it.", "In our tests on 16 gaps under 4 eV, HSE06 with the coupling was 0.2 eV narrower than measured on average, and it can be 1 eV narrower in an ionic crystal.", "Coordinates of k are in the reciprocal axes of the conventional cell."], "caution": "The crystal's structure or ground state is in some doubt; see the notes after the results.", "structure": {"origin_choice": 2, "cell": {"a": 5.264, "c": 11.239}, "sites": [["Li", "4a", 0, 0.25, 0.125], ["Bi", "4b", 0, 0.25, 0.625], ["F", "16f", 0.158, 0.0243, 0.795]], "relaxed_in": "r²SCAN", "starting_structure": "a measured one from the Crystallography Open Database"}, "values": {"band_gap_eV": 6.27, "gap_type": "indirect", "valence_top_at": "Γ", "conduction_bottom_at": "near k = (0.56, 0.03, 0)", "least_direct_gap_eV": 6.53, "least_direct_gap_at": "near k = (0.47, 0.03, 0)", "band_gap_with_spin_orbit_eV": 5.41, "least_direct_gap_with_spin_orbit_eV": 5.65}, "ground_state": {"method": "r²SCAN", "program": "dft", "energy_above_hull_meV_per_atom": 0, "band_gap_eV": 5.4, "band_gap_with_spin_orbit_eV": 4.55, "magnetic_order": "none"}, "notes_on_the_results": {"notes": ["The remaining notes are on the crystal's structure and ground state.", "Learned potentials relaxed some other structures of this formula and put them higher, and DFT didn't calculate them, so one may still be lower."]}, "run_times": {"this_property": ["HSE06 single point with band energies, 2 runs (12 atoms, 32 k-points, bands at 3 k-points): 15 s each on 16 vCPUs (AMD EPYC).", "HSE06+SOC single point with band energies (12 atoms, 32 k-points, bands at 3 k-points): 76 s on 16 vCPUs (AMD EPYC).", "Together these used 28 vCPU-minutes."]}}